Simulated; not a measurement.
{"formula": "Zn2GeF8", "space_group": "C2/m", "property": "relaxed structure and formation energy", "method": {"name": "r²SCAN", "program": "dft", "known_error": "On oxides and halides in our tests, it missed measured formation enthalpies by 0.07 eV per atom and volumes by 1% on average. Its competing phases and elements may have used any of our builds. Put on one zero, their energies agreed within 0.13 meV per atom in nine of ten, but about one magnetic run in fifty ended in another state."}, "notes": ["A learned potential took the relaxation's first steps, and DFT finished it. No distortion of lower symmetry was looked for, except any that an order of spins or orbitals brings, so the crystal may be unstable against one.", "The hull is built from a list of measured and predicted phases of these elements, in the same method. Most of those were relaxed by a learned potential and then loosely by DFT, which in a few left the potential's cell as it was.", "A label such as F1 counts that element's sites, in the structure's order.", "The formation energy is relative to hcp Zn, diamond Ge and F₂ molecules.", "Our list of phases has no other structure of this formula, so none was compared.", "The gap of a halide in r²SCAN is typically 25 to 35% too narrow, by our tests."], "values": {"formation_energy_eV_per_atom": -2.572, "energy_above_hull_meV_per_atom": 64, "cohesive_energy_eV_per_atom": 3.83, "band_gap_eV": 4.66, "gap_is_direct": false, "least_direct_gap_eV": 5.07, "density_g_per_cm3": 4.72, "volume_Å3_per_atom": 11.37, "magnetic_order": "none", "dimensions_of_bonding": 3, "is_polar": false, "nearest_neighbours_Å": {"Ge–F": 1.8, "Zn–F": 1.96}, "neighbours": {"Zn": "6 F at 1.96 to 2.15 Å [ZnF₆ octahedron, uneven bonds, angles 83 to 97°]", "Ge": "6 F (4 at 1.80 and 2 at 1.81 Å) [GeF₆ octahedron]", "F1": "1 Ge at 1.81 Å and 1 Zn at 1.96 Å (Ge–F–Zn 140°)", "F2": "3 Zn (1 at 2.00, 1 at 2.10 and 1 at 2.15 Å)", "F3": "1 Ge at 1.80 Å and 1 Zn at 2.05 Å (Ge–F–Zn 142°)"}, "shortest_distances_of_other_pairs_Å": {"Zn–Zn": 3.03, "Zn–Ge": 3.54}, "lowest_mixture_of_other_formulas": [{"formula": "ZnGeF6", "space_group": "R-3", "share_of_atoms": 0.727, "formation_energy_eV_per_atom": -2.653, "structure_is_by_analogy": true}, {"formula": "ZnF2", "space_group": "P4_2/mnm", "share_of_atoms": 0.273, "formation_energy_eV_per_atom": -2.591, "structure_is_from": "the Materials Project"}], "energy_above_that_mixture_meV_per_atom": 64}, "structure": {"cell": {"a": 8.918, "b": 6.625, "c": 4.235, "beta": 90.51}, "sites": [["Zn", "4i", 0.3775, 0, 0.7498], ["Ge", "2a", 0, 0, 0], ["F", "4i", 0.1582, 0, 0.737], ["F", "4i", 0.3986, 0, 0.2568], ["F", "8j", 0.0961, 0.1926, 0.223]], "relaxed_in": "r²SCAN", "before_relaxation": {"source": "a calculated one from the Alexandria database", "space_group": "C2/m", "cell": {"a": 9.051, "b": 6.764, "c": 4.34, "beta": 90.85}, "sites": [["Zn", "4i", 0.3772, 0, 0.7496], ["Ge", "2a", 0, 0, 0], ["F", "4i", 0.1581, 0, 0.7372], ["F", "4i", 0.4005, 0, 0.2578], ["F", "8j", 0.0972, 0.1914, 0.2207]]}}, "notes_on_the_results": {"notes": ["Through its 6 F, Zn shares edges with 2 Zn, and corners with 2 Zn (Zn–F–Zn 170°) and 3 Ge. Through its 6 F, Ge shares corners with 6 Zn.", "No moments survive from a start with parallel spins.", "The band gap is indirect, from a point near k = (0.67, 0.06, −0.43) to Γ. The least direct gap lies at Γ. Here k is in the reciprocal axes of the conventional cell."]}, "run_times": {"relaxation_and_ground_state": ["The learned potential PET-MAD, first guess at the structure, which DFT may not use (11 atoms): 14 s on 4 vCPUs (AMD EPYC).", "r²SCAN single point, 2 runs (11 atoms): 10 s (80 k-points, spin-polarised) and 11 s (288 k-points) on 4 vCPUs (AMD EPYC).", "r²SCAN relaxation (11 atoms, 80 k-points, 6 steps): 12 s on 4 vCPUs (AMD EPYC).", "r²SCAN single point with band energies (11 atoms, 80 k-points, bands at 156 k-points): 8 s on 16 vCPUs (AMD EPYC).", "r²SCAN single point with band energies, 2 runs (11 atoms, 80 k-points): 8 s (bands at 32 k-points) and 10 s (bands at 34 k-points) on 4 vCPUs (AMD EPYC).", "Together these used 6.5 vCPU-minutes."]}}